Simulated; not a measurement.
{"title": "Selective deposition: the packing of a layer of PhSH [benzenethiol] on bare Ru(0001)", "series": [{"series": "Selective deposition: a layer of PhSH [benzenethiol] on each surface", "what_changes": "the surface"}, {"series": "Selective deposition: a layer of each inhibitor on bare Ru(0001)", "what_changes": "the inhibitor"}], "layer": "a layer of C₆H₅S from PhSH, held by S–Ru and C–Ru bonds", "equation": "PhSH → C₆H₅S* + ½ H₂", "notation": "A star marks what is bound to the surface.", "method": {"slab": "The slab was cut from the bulk crystal, with 4 atomic layers. The lowest 2 are held at the bulk's places. Its pattern was then repeated in a wider cell. For this record DFT relaxed all but the 50 held atoms of the slab's 100 (Ru₁₀₀), in a periodic cell of 13.49 by 13.49 Å at 120° (1.57 nm²) that is 25 Å high.", "dft": "Plane-wave PAW DFT, with a cutoff of 510 eV (around which the plane waves fade out), a 2×2 mesh of k-points shifted from Γ by 0.5 and 0.5 of a step, Gaussian smearing of 0.2 eV and a dipole correction. Each gas is one molecule in a box, at the same cutoff. Structures were converged on r²SCAN+rVV10's own forces, nearly always to 0.04 eV/Å, and to 0.1 unless a doubt says otherwise, by our optimiser, in which a learned potential only chooses the next point. Each energy is then a single point with a search for lower electronic states, magnetic ones included. The values in optB88-vdW, rev-vdW-DF2 and RPBE are such single points on r²SCAN+rVV10's structures, and not those methods' own minima or saddles. RPBE has no dispersion term, so can put a state that dispersion binds, as it does a large adsorbed molecule, far too high.", "form": "Its form is the product of a first reaction on the clean face: scission of its S–H bond. Our rule on r²SCAN+rVV10's rates picked it as the likeliest to last, of the forms that were calculated. The hydrogen that it leaves on the face is taken to go as H₂, with no barrier calculated. The fragment may well go on to lose more, which this layer leaves out.", "search": "Molecules were added one at a time, from 405 starts in all, which the potential PET-MAD (PET-MAD-S 1.6, learned from r²SCAN without spin), with D3(BJ) added, relaxed and ranked. The molecules could change their sites, and evenly spaced starts were tried too. The best were also annealed from 450 K with a second learned potential. At each listed coverage DFT took a few steps from the best few of each search, and relaxed the lowest. A lower packing may exist."}, "known_errors": ["This method's transition states missed our check against measurements: r²SCAN+rVV10 put 18 of 19, mostly of small molecules on silicon and metals, lower against the gas than experiments do, and was off by 0.38 eV on average (76% of their mean size, or 3.7 decades in a rate at 250 °C), and rev-vdW-DF2 by 0.30 eV (59%). A second check judged r²SCAN+rVV10's mean errors by pass marks that we fixed beforehand. Its measurements are mostly of small molecules, and its desorptions mostly of weakly bound ones, near 200 K. The 55 free-energy barriers to desorption from metals were 22% off, mostly too high, which passes, but is no better than guessing one value for all (rev-vdW-DF2 was 30% off, mostly too low, and misses). Without Au and Ag r²SCAN+rVV10's error is 32%, which would miss. The 31 on bare oxides and graphite were 18% off, which passes (rev-vdW-DF2 was 29% off, and misses). The 20 prefactors of desorption were 1.5 decades off, mostly too high, which only just passes, but is no better than guessing one value for all. The 16 free-energy barriers to a first reaction on metals were 26% off, mostly too low, which misses (rev-vdW-DF2 was 26% off, mostly too low, and misses). The 14 free-energy barriers to a layer's decomposition on metals were 51% off, mostly too high, which misses, and is no better than guessing one value for all (rev-vdW-DF2 was 50% off, and misses). The worst was four times too high, in a perfect layer that left its fragments no free site, and 3 more layers gave no value. The 10 chances that a precursor reacts at a collision were 4.2 decades off, too high in 8, which misses, and is no better than guessing one value for all (rev-vdW-DF2 was 4.0 decades off, too high in 8, and misses). About half of those references are our estimates from the dose that saturates a face, whereas the calculation is for its best site. The 12 chances that H₂ or CH₄ reacts at a collision with a metal were 1.6 decades off, too high in 12, which passes (rev-vdW-DF2 was 1.0 decades off, too high in 10, and passes). The 43 full layers' densities were 27% off, which misses. On metals the outcome was right for 42 of 43 molecules that react on heating, and 18 of 27 that leave whole, which misses. Another 5 of its slowest cases hadn't ended. No rate was checked for a precursor of Mo, Ru or Hf, on a native oxide, or for any precursor on a layer.", "Of 30 random early layers that were searched again, twice as hard and from another seed, 28 (nine on conductors) were compared in r²SCAN+rVV10, as the other two had since been given another form. The full layer's count changed in 10 (36%), by one molecule in seven and by two in three, so its density is rough. At the same coverage the mean energy of adding moved by 0.05 eV on average (4% of its mean size), either way. The first molecule's moved by over 0.1 eV in five, and by 0.69 eV (32%) at most.", "Every molecule takes one form, that of the first on the clean face, and counts only if it lies about as close to the face as that. Later reactions, such as further bonds to the face or cross-links, are left out, as are the barriers to adding each molecule. The cell holds a whole number of molecules, so the density comes in steps of 0.63 per nm². A real layer has disorder and gaps that so small a cell can't show.", "Energies are electronic ones, extrapolated to no smearing, with no zero-point, thermal or entropy terms and no spin–orbit coupling. They hold for this slab and coverage, and the slab's size wasn't varied for this case.", "These are calculated steps on ideal slabs, and no forecast of whether or where a film grows, even where the methods agree. A rule that we built on such steps called 22 of 50 published cases of selective deposition rightly (44%), where always saying “no selectivity” gets 25."], "coverages": {"about": "An energy of adding is the equation's, for each molecule that was added since the row before, and is negative where that is favourable. Heights are those of each molecule's top atom above the clean face's four highest heavy atoms. The hidden share and the widest opening (a circle's diameter) are of the molecules' van der Waals spheres, seen from straight above. The spacing is the mean distance to the nearest molecule's foot. Charges are Bader's, for each molecule's largest fragment. All but the energies are r²SCAN+rVV10's.", "in_order": [{"molecules": 0, "per_nm2": 0.0, "dipole_e_Å": 0.04, "work_function_eV": 5.14}, {"molecules": 1, "per_nm2": 0.6, "energy_of_adding_eV": {"r²SCAN+rVV10": -4.57, "rev-vdW-DF2": -4.14, "optB88-vdW": -3.81, "RPBE": -1.99}, "bonds_to_the_face": {"S–Ru": {"for_each_molecule": 3.0, "mean_Å": 2.52}, "C–Ru": {"for_each_molecule": 5.0, "mean_Å": 2.29}}, "heights_Å": [2.6], "spacing_Å": 13.5, "hidden_share": 0.26, "widest_opening_Å": 8.1, "charge_e": -0.7, "dipole_e_Å": 0.54, "work_function_eV": 4.55}, {"molecules": 2, "per_nm2": 1.3, "bonds_to_the_face": {"S–Ru": {"for_each_molecule": 3.0, "mean_Å": 2.53}, "C–Ru": {"for_each_molecule": 5.0, "mean_Å": 2.29}}, "heights_Å": [2.6, 2.6], "spacing_Å": 7.0, "hidden_share": 0.53, "widest_opening_Å": 7.2, "charge_e": -0.78, "dipole_e_Å": 0.9, "work_function_eV": 4.11}, {"molecules": 3, "per_nm2": 1.9, "is": "the full layer", "bonds_to_the_face": {"S–Ru": {"for_each_molecule": 3.0, "mean_Å": 2.54}, "C–Ru": {"for_each_molecule": 5.7, "mean_Å": 2.32}}, "heights_Å": [2.6, 2.6, 2.7], "spacing_Å": 6.9, "hidden_share": 0.79, "widest_opening_Å": 2.1, "charge_e": -0.84, "dipole_e_Å": 1.16, "work_function_eV": 3.79}, {"molecules": 4, "per_nm2": 2.5, "is": "one more than the full layer", "bonds_to_the_face": {"S–Ru": {"for_each_molecule": 2.8, "mean_Å": 2.45}, "C–Ru": {"for_each_molecule": 4.2, "mean_Å": 2.29}}, "heights_Å": [2.6, 2.6, 2.8, 7.2], "spacing_Å": 5.1, "hidden_share": 0.88, "widest_opening_Å": 1.4, "charge_e": -0.73, "dipole_e_Å": 1.36, "work_function_eV": 3.55}]}, "full_layer": {"criterion": "By our own criterion the layer is full once further molecules would each gain over 2.0 eV less than the first, on average. That is, roughly and within bounds of our own, how much more weakly a molecule could bind and still be taken up and stay at 200 °C.", "molecules": 3, "per_nm2": 1.9, "count_by_each_method_among_the_listed_coverages": {"r²SCAN+rVV10": 3, "rev-vdW-DF2": 3, "optB88-vdW": 4, "RPBE": 4}}, "values": [{"quantity": "the energy of adding the first molecule", "eV": {"r²SCAN+rVV10": -4.57, "rev-vdW-DF2": -4.14, "optB88-vdW": -3.81, "RPBE": -1.99}, "agreement": "The slab's 3 methods with dispersion agree on the sign, and span 0.76 eV, or 17% of r²SCAN+rVV10's value. RPBE, without dispersion, has the same sign as r²SCAN+rVV10."}, {"quantity": "the mean energy of adding a molecule, up to the full layer", "eV": {"r²SCAN+rVV10": -4.37, "rev-vdW-DF2": -3.95, "optB88-vdW": -3.63, "RPBE": -1.72}, "agreement": "The slab's 3 methods with dispersion agree on the sign, and span 0.74 eV, or 17% of r²SCAN+rVV10's value. RPBE, without dispersion, has the same sign as r²SCAN+rVV10."}], "notes": ["On a 3×3 mesh of k-points, r²SCAN+rVV10 moves the first molecule's energy by +0.05 eV (1%).", "On a 3×3 mesh of k-points, r²SCAN+rVV10 moves the full layer's mean energy by +0.05 eV (1%)."], "structure": {"about": "The full layer as r²SCAN+rVV10 relaxed it, in Å, without the hydrogens on carbon. The vacuum lies along +z.", "cell_in_the_plane": [[13.49, 0.0], [-6.74, 11.68]], "molecules": ["S 4.37 6.79 14.32; C 2.81 7.71 14.36; C 1.55 7.03 14.33; C 0.30 7.75 14.49; C 0.34 9.19 14.49; C 1.59 9.90 14.50; C 2.82 9.15 14.34", "S -0.34 -0.17 14.32; C 1.24 0.72 14.35; C 1.28 2.16 14.33; C 2.52 2.88 14.49; C 3.75 2.13 14.49; C 3.74 0.69 14.50; C 2.48 0.00 14.34", "S 9.46 7.39 14.32; C 9.45 5.58 14.36; C 10.67 4.82 14.33; C 10.66 3.38 14.49; C 9.40 2.70 14.49; C 8.17 3.42 14.50; C 8.20 4.86 14.34"], "atoms_of_the_face_that_they_are_bonded_to": "Ru 12.13 0.73 12.35; Ru 4.08 0.77 12.36; Ru 1.34 0.77 12.25; Ru 10.81 3.10 12.35; Ru 8.07 3.08 12.36; Ru 2.70 3.14 12.35; Ru 9.44 5.46 12.26; Ru 4.10 5.46 12.35; Ru 8.13 7.81 12.35; Ru 5.41 7.74 12.35; Ru 2.71 7.78 12.26; Ru -0.02 7.77 12.35; Ru -2.73 7.82 12.35; Ru 6.70 10.14 12.35; Ru 1.34 10.15 12.36"}, "run_times": ["search for a layer's packing with the learned potential PET-MAD and D3(BJ), 9 runs (112 to 208 atoms): 374 to 1,044 s each on 32 vCPUs (AMD EPYC, Intel Xeon).", "r²SCAN+rVV10 relaxation, with the learned potential PET-MAD choosing the steps, 3 runs (100 to 124 atoms): 84 to 271 s each on 16 vCPUs (AMD EPYC, Intel Xeon).", "r²SCAN+rVV10 single point, with a search for lower electronic states, 12 runs (100 to 208 atoms): 1,199 to 7,057 s each on 16 vCPUs (AMD EPYC, Intel Xeon).", "anneals by molecular dynamics, and relaxations with a learned potential, and not DFT, 9 runs (112 to 208 atoms): 153 to 204 s each on one shared H100.", "r²SCAN+rVV10 start of a relaxation, with the learned potential PET-MAD choosing the steps, 45 runs (112 to 208 atoms): 178 to 1,732 s each on 16 vCPUs (AMD EPYC, Intel Xeon).", "r²SCAN+rVV10 relaxation of a molecule in the DFT code, with the learned potential PET-MAD choosing the steps, 2 runs (2 to 13 atoms): 13 to 22 s each on 8 vCPUs (AMD EPYC).", "r²SCAN+rVV10 single point of a molecule in the DFT code, with a search for lower electronic states, 2 runs (2 to 13 atoms): 14 to 30 s each on 8 vCPUs (AMD EPYC).", "search for a layer's weakest molecule with the learned potential PET-MAD and D3(BJ) (136 atoms): 34 s on 16 vCPUs (AMD EPYC).", "rev-vdW-DF2 single point, with a search for lower electronic states, 6 runs (100 to 148 atoms): 384 to 1,040 s each on 16 vCPUs (AMD EPYC, Intel Xeon).", "optB88-vdW single point, with a search for lower electronic states, 6 runs (100 to 148 atoms): 529 to 2,076 s each on 16 vCPUs (AMD EPYC, Intel Xeon).", "RPBE single point, with a search for lower electronic states, 6 runs (100 to 148 atoms): 387 to 967 s each on 16 vCPUs (AMD EPYC, Intel Xeon).", "rev-vdW-DF2 single point of a molecule in the DFT code, with a search for lower electronic states, 2 runs (2 to 13 atoms): 14 to 27 s each on 8 vCPUs (AMD EPYC).", "optB88-vdW single point of a molecule in the DFT code, with a search for lower electronic states, 2 runs (2 to 13 atoms): 14 to 19 s each on 8 vCPUs (AMD EPYC).", "RPBE single point of a molecule in the DFT code, with a search for lower electronic states, 2 runs (2 to 13 atoms): 7 to 9 s each on 8 vCPUs (AMD EPYC).", "r²SCAN+rVV10 single point, with a search for lower electronic states, 3 runs (100 to 136 atoms): 806 to 1,643 s each on 32 vCPUs (AMD EPYC, Intel Xeon)."]}